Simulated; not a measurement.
{"formula": "Pt2NiIn", "space_group": "P4/mmm", "property": "optical response and colour of a metal", "method": {"name": "r²SCAN", "program": "dft", "known_error": "In our tests on 21 metals, its reflectance near 633 nm missed the measured one by 4 percentage points in the median, but by 19 to 28 in copper, TiN and AuAl₂, and in an earlier test by 38 in VN."}, "notes": ["The spectrum is that of independent particles, without local fields or spin–orbit coupling. The free electrons' damping isn't calculated, but taken as 0.1 eV. The transitions between bands are smeared by 0.1 eV, and their lifetimes, which would smooth peaks and dips, are left out.", "A reflectance is a flat surface's at normal incidence, and the colour is that of its mirror reflection in daylight. They and ε are means over polarisations. The film is free-standing and has that mean ε, and the sunlight is AM1.5G. The sphere is far smaller than the wavelength, and a value for a range is a mean over photon energy.", "These are the figures of the magnetic order that is given, and can change much with that order. The plasma energy and colour can be far off if the moments are false.", "The lowest plasmon is taken as the first energy at which ε₁ rises through zero with an ε₂ under 2, or under 5 if that zero is sharp.", "The remaining notes are on the crystal's structure and ground state.", "r²SCAN can give a metal moments that are too large, or that the real one lacks, and can choose the wrong order."], "structure": {"cell": {"a": 3.974, "c": 3.842}, "sites": [["Pt", "2e", 0, 0.5, 0.5], ["Ni", "1a", 0, 0, 0], ["In", "1c", 0.5, 0.5, 0]], "relaxed_in": "r²SCAN", "starting_structure": "a calculated one from the Open Quantum Materials Database"}, "values": {"unscreened_plasma_energy_of_free_electrons_eV": 4.74, "least_unscreened_plasma_energy_over_polarisations_eV": 4.57, "polarisation_of_plasmon_and_onset": "none, as they are those of the mean ε", "lowest_plasmon_eV": null, "interband_onset_eV": null, "reflectance_percent": {"450 nm": 62, "550 nm": 64, "633 nm": 65, "650 nm": 66}, "permittivity_at_633_nm": {"ε1": -8.8, "ε2": 28}, "interband_ε2": {"0.5 eV": 29, "0.75 eV": 58, "1 eV": 52, "1.25 eV": 33, "1.5 eV": 37, "2 eV": 26, "3 eV": 11, "5 eV": 6.5}, "plasmonic_quality_−ε1/ε2_at_633_nm": 0.32, "colour_CIELAB": {"L*": 84, "a*": 1, "b*": 1, "C*": 2}, "sunlight_absorbed_by_an_opaque_piece_percent": 36, "daylight_through_a_10_nm_film_percent": 18, "width_of_hyperbolic_range_eV": 0.0, "absorption_of_a_small_sphere_in_water_um2_per_um3": {"400 to 700 nm": 15, "700 to 1350 nm": 3.7}, "mean_interband_ε2_from_800_to_2500_nm": 43}, "ground_state": {"method": "r²SCAN", "program": "dft", "energy_above_hull_meV_per_atom": 40, "magnetic_order": "ferromagnetic"}, "notes_on_the_results": {"notes": ["The free electrons' plasma energy is 4.74 eV (4.6 across c and 5.1 along c). The mean ε₁ first rises through zero at 0.60 eV, but with an ε₂ of 47 that is too damped to count as a plasmon. The mean ε has no plasmon up to 24 eV.", "Up to 8 eV, the mean ε₂ of the transitions between bands has a local peak of 65 at 0.8 eV. It is already over 1 at 0.3 eV, the lowest energy that is looked at, so no onset is given.", "At 633 nm, depending on the polarisation, it reflects 65% across c and 67% along c, a contrast of 2 points.", "The absorption of a small sphere of it in water has no strong, clear peak between 0.5 and 5 eV, but rises to 67 μm² per μm³ by 5 eV. The sphere's plasmon needs ε₁ near −3.5 and a small ε₂.", "From 6.04 eV to 7.08 eV, ε₁ is negative for one polarisation and positive for another, and that is the widest of several such stretches. But to count as hyperbolic it has to be larger in size than ε₂ in both, and no such range is 0.05 eV wide. Within that stretch it comes nearest at 6.43 eV, where ε is 0.51 + 6.1i across c and −0.53 + 6.1i along c."]}, "run_times": {"this_property": ["r²SCAN single point with independent-particle optics (4 atoms, 3,456 k-points, 71 bands, k·p interpolation between the k-points, spin-polarised): 2.9 min on 4 vCPUs (AMD EPYC)."]}}